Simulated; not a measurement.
{"formula": "CsCu2PuCl8", "space_group": "P-3m1", "property": "band gap", "method": {"name": "HSE06, without phonons or spin–orbit coupling", "program": "dft", "known_error": "We have no test on such magnets, and in our tests on four magnetic dioxides of actinides HSE06 missed the measured gap by 0.3 eV on average."}, "notes": ["The least direct gap is taken within one spin.", "HSE06's band edges were sought on its k-mesh, at points where the ground state's bands lie at or near their edges, and where its own levels pointed to a narrower gap. So a place that symmetry doesn't fix is usually taken from those bands, and is only rough.", "HSE06 with spin–orbit coupling isn't set up here for magnets.", "Spin–orbit coupling, which is left out, splits a partly filled f shell, and may change this gap markedly.", "Coordinates of k are in the reciprocal axes of the conventional cell.", "The remaining notes are on the crystal's structure and ground state.", "r²SCAN binds monovalent Cu in halides too weakly against divalent Cu and the metal, by 0.3 to 0.5 eV for each Cu atom in our tests against measurement. So it makes the real CuCl, CuBr and CuI unstable, and halides with less Cu too stable.", "A partly filled 5f shell has several states in r²SCAN, and a calculation can end in one that is up to 0.1 eV per atom above the lowest, with another gap and another ranking of the magnetic orders.", "Without a U, r²SCAN+rVV10 can turn an insulating oxide or halide with moments into a metal.", "r²SCAN+rVV10 can give a metal moments that are too large, or that the real one lacks, and can choose the wrong order."], "caution": "Some of these results are doubtful; see the notes after them.", "values": {"band_gap_eV": 0.52, "gap_type": "indirect", "valence_top_at": "near k = (0.01, 0.49, 0.5)", "conduction_bottom_at": "A", "least_direct_gap_eV": 0.59, "least_direct_gap_at": "near k = (0.01, 0.49, 0.5)", "band_gap_with_spin_orbit_eV": null}, "structure": {"cell": {"a": 6.949, "c": 9.064}, "sites": [["Cs", "1a", 0, 0, 0], ["Cu", "2d", "1/3", "2/3", 0.1906], ["Pu", "1b", 0, 0, 0.5], ["Cl", "2d", "1/3", "2/3", 0.9548], ["Cl", "6i", 0.1688, 0.8312, 0.3206]], "relaxed_in": "r²SCAN+rVV10", "starting_structure": "a calculated one from the Alexandria database"}, "ground_state": {"method": "r²SCAN+rVV10", "program": "dft", "energy_above_hull_meV_per_atom": 163, "band_gap_eV": 0.0, "band_gap_with_spin_orbit_eV": 0.0, "magnetic_order": "ferrimagnetic", "kind_of_order_is_decided_in_this_method": false}, "notes_on_the_results": {"notes": ["Both edges belong to the majority spin.", "HSE06's state is the lower of two that were found with the d or f orbitals filled differently, by 46 meV per atom.", "The structure was relaxed as a metal's, since r²SCAN+rVV10 leaves it no gap.", "The remaining notes are on the crystal's structure and ground state.", "The ground state's moments on plutonium are the spins alone, without the orbital moments that spin–orbit coupling brings. The real moments on plutonium, and their order, may be quite different, or they may vanish.", "The magnetic order is undecided, since the lowest states are too close to rank with confidence.", "The ground state's Fermi level lies about 0.1 eV below a gap of about 0.4 eV, with 1 hole between them for every 12 atoms. r²SCAN puts the filled 5f levels of plutonium too high and the empty ones too low, which can close a gap, and then makes its magnetic order unreliable.", "Spin–orbit coupling takes the ground state's density of states at the Fermi level from 0.72 to 0.87 per eV per atom. So large a change may come from a sharp peak, and is then unreliable."]}, "run_times": {"this_property": ["HSE06 single point with band energies (12 atoms, 48 k-points, bands at 6 k-points, spin-polarised): 8.2 min on 16 vCPUs (Intel Xeon).", "HSE06 single point with band energies, 3 runs (12 atoms, 48 k-points, spin-polarised): from 41 min (bands at 21 k-points) to 49 min (bands at 20 k-points) on 32 vCPUs (Intel Xeon), summing to 2.3 h.", "PBEsol+U single point, 2 runs (12 atoms, 9 k-points, spin-polarised): 26 to 37 s each on 4 vCPUs (Intel Xeon).", "PBEsol+U search for the lowest filling of the orbitals (12 atoms, 9 k-points, spin-polarised, light settings): 4.3 min on 4 vCPUs (Intel Xeon).", "Together these used 75 vCPU-hours."]}}